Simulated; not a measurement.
{"formula": "MnTi4(PO4)6", "space_group": "R-3", "property": "effective masses", "method": {"name": "r²SCAN+U without spin–orbit coupling or phonons, as the bare bands' conductivity masses, averaged over each edge's carriers at 300 K", "program": "The DFT code and BoltzTraP2 26.3.1"}, "notes": ["A carrier's mass is the harmonic mean over directions.", "The distance to the next band is the least at one k-point, among the states within 0.1 eV of the edge.", "A density-of-states mass is that of one band with both spins which would hold as many carriers.", "The moments are held in their order, which a real crystal may have lost at 300 K. Another order, even of nearly the same energy, can halve or double a heavy mass.", "These masses can depend strongly on the U, and with the same U two codes differed by a quarter in one of our tests. Real carriers in such a crystal may hop as small polarons, which are left out.", "Coordinates of k are in the reciprocal axes of the conventional cell.", "The remaining notes are on the crystal's structure and ground state.", "In our tests on oxides of divalent Mn or Ni, the gap in r²SCAN with a U was mostly too narrow, by up to 1.8 eV.", "r²SCAN+U can choose the wrong magnetic order, or give one to a crystal that really has none."], "caution": "Some of these results are doubtful; see the notes after them.", "structure": {"cell": {"a": 8.574, "c": 21.021}, "sites": [["Mn", "3a", 0, 0, 0], ["Ti", "6c", 0, 0, 0.1468], ["Ti", "6c", 0, 0, 0.3658], ["P", "18f", 0.0063, 0.2906, 0.7469], ["O", "18f", 0.0078, 0.1905, 0.8077], ["O", "18f", 0.0217, 0.1963, 0.6884], ["O", "18f", 0.0202, 0.8373, 0.9202], ["O", "18f", 0.0322, 0.2, 0.4158]], "relaxed_in": "r²SCAN+U (U = 1.7 eV on Mn and 1.4 eV on Ti)", "starting_structure": "a calculated one from the Materials Project"}, "values": {"electron_mass_mₑ": 36, "electron_masses_by_direction_mₑ": {"in the ab plane": 48, "along c": 24}, "electron_density_of_states_mass_mₑ": 17, "effective_density_of_conduction_states_at_300_K_per_cm3": 1.7e+21, "conduction_bottom_at": "near k = (0, 0, 0.9)", "distance_to_the_next_conduction_band_of_its_spin_eV": 0.0, "distance_to_the_conduction_bottom_of_the_other_spin_eV": 0.02, "hole_mass_mₑ": 4.6, "hole_masses_by_direction_mₑ": {"in the ab plane": 8.0, "along c": 2.5}, "hole_density_of_states_mass_mₑ": 7.1, "effective_density_of_valence_states_at_300_K_per_cm3": 4.8e+20, "valence_top_at": "zone-boundary point k = (0.5, 0, 0.5)", "distance_to_the_next_valence_band_of_its_spin_eV": 0.0, "distance_to_the_valence_top_of_the_other_spin_eV": 0.11}, "ground_state": {"method": "r²SCAN+U", "program": "dft", "energy_above_hull_meV_per_atom": 0, "magnetic_order": "ferromagnetic", "kind_of_order_is_decided_in_this_method": false}, "notes_on_the_results": {"notes": ["The remaining notes are on the crystal's structure and ground state.", "The magnetic order is undecided, since the lowest states are too close to rank with confidence. The spins lie 8.6 Å or more apart and hardly couple, so they would be paramagnetic at all but the lowest temperatures.", "The gap depends on the order: in r²SCAN+U and on the same k-points, another state, with opposed spins and no net moment, has a gap that is 0.08 eV wider."], "on_the_method": {"known_error": "We have no test on magnets or on bands as narrow as its electrons' and holes', whose masses depend strongly on the functional and the U, and whose real carriers often hop as small polarons."}}, "run_times": {"this_property": ["r²SCAN+U single point with band energies, 6 runs (35 atoms, 98 k-points, spin-polarised): from 17 s (bands at 2 k-points) to 2.2 min (bands at 320 k-points) on 16 vCPUs (AMD EPYC), summing to 7.7 min.", "BoltzTraP2, band interpolation and Boltzmann transport (35 atoms, 26 bands, 426 irreducible k-points): 15 s on 4 vCPUs (AMD EPYC).", "Together these used 2.1 vCPU-hours."]}}